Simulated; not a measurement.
{"formula": "Ti(TeO3)2", "space_group": "P2_1/c", "property": "dielectric response", "method": {"name": "r²SCAN perturbation theory, at 0 K", "program": "dft", "known_error": "In our tests against measurements, in r²SCAN, electronic permittivities under 5, in transition metals' compounds, were typically 10% off (4 crystals), and static ones from 20 to 40 were 16% off (20, mostly measured at room temperature)."}, "notes": ["The indices and the reflectance, at normal incidence, hold well below the gap and above the vibrations, and the polarisability is by Clausius and Mossotti's relation. A single permittivity is a mean over directions, and the single index and the reflectance follow from the mean electronic permittivity. The principal indices are listed lowest first, and the birefringence is their spread.", "Tensors have x along a and y in the plane of a and b, and a Born tensor is that of the atom at its site's listed position, with a row for each direction of the field. An element's sites are numbered in the structure's order.", "The listed frequencies are harmonic, at Γ and transverse, with each degenerate set given once. Stability away from Γ wasn't calculated.", "The values leave out spin–orbit coupling.", "The remaining notes are on the crystal's structure and ground state.", "The gap in r²SCAN is typically 20 to 30% too narrow, by our tests."], "values": {"static_permittivity": 24.7, "electronic_permittivity": 4.58, "ionic_permittivity": 20.1, "refractive_index": 2.14, "principal_refractive_indices": [2.035, 2.18, 2.198], "birefringence": 0.163, "reflectance_below_the_gap": 0.132, "electronic_polarisability_Å3_per_formula_unit": 17.9, "static_permittivity_tensor": [[24.0, 0, 3.7], [0, 30.8, 0], [3.7, 0, 19.3]], "electronic_permittivity_tensor": [[4.79, 0, 0.17], [0, 4.75, 0], [0.17, 0, 4.19]], "born_charges_e": [{"site": "Ti", "mean": 6.61, "tensor": [[7.4, -0.55, -0.56], [1.53, 6.2, 0.22], [1.22, -0.29, 6.23]]}, {"site": "Te", "mean": 3.93, "tensor": [[4.13, -0.01, 0.47], [-0.13, 4.49, -1.13], [-0.14, -1.24, 3.16]]}, {"site": "O1", "mean": -2.37, "tensor": [[-3.32, -0.83, 1.79], [-1.45, -1.55, 1.14], [1.18, 0.55, -2.25]]}, {"site": "O2", "mean": -2.59, "tensor": [[-1.72, -0.83, -0.62], [-1.25, -4.12, -0.76], [-0.87, -1.57, -1.92]]}, {"site": "O3", "mean": -2.27, "tensor": [[-2.79, -1.23, -1.36], [-0.94, -1.93, -0.57], [-0.77, -0.31, -2.1]]}], "infrared_active_frequencies_cm-1": [33, 68, 85, 124, 170, 191, 201, 218, 248, 259, 263, 268, 276, 309, 321, 345, 366, 382, 404, 473, 489, 613, 637, 658, 684, 790, 798], "permittivity_that_each_adds": [4.02, 2.88, 0.81, 0.14, 0.18, 2.26, 0.36, 0.32, 0.18, 1.15, 2.07, 0.12, 0.57, 0.28, 0.03, 0.62, 1.17, 0.61, 0.22, 0.34, 0.31, 0.67, 0.43, 0.03, 0.24, 0.0, 0.13], "other_optical_frequencies_cm-1": [45, 77, 96, 103, 135, 140, 147, 207, 244, 254, 275, 311, 334, 364, 381, 398, 456, 482, 649, 655, 673, 802, 857, 861], "highest_polar_longitudinal_frequency_cm-1": 880}, "structure": {"cell": {"a": 4.878, "b": 8.441, "c": 7.135, "beta": 110.01}, "sites": [["Ti", "2a", 0, 0, 0], ["Te", "4e", 0.3959, 0.1486, 0.6835], ["O", "4e", 0.1092, 0.0655, 0.7733], ["O", "4e", 0.2851, 0.1379, 0.1847], ["O", "4e", 0.2999, 0.668, 0.5708]], "relaxed_in": "r²SCAN", "starting_structure": "a guess, made by putting other elements into another crystal's structure, and relaxing or resizing it with learned potentials"}, "ground_state": {"method": "r²SCAN", "program": "dft", "energy_above_hull_meV_per_atom": 25, "magnetic_order": "none"}, "notes_on_the_results": {"notes": ["Of the 20.1 that the ions add to the mean permittivity, 4.02 comes from the vibration at 33 cm⁻¹ (kinetic energy 41% Te, 40% O and 19% Ti), 2.88 from that at 68 cm⁻¹ (74% Te and 17% O) and 2.26 from that at 191 cm⁻¹ (56% O, 27% Ti and 17% Te). The polar vibrations' mean frequency, weighted by what each adds and taken over inverse squares, is 67 cm⁻¹.", "The lowest optical vibration's kinetic energy is 41% Te, 40% O and 19% Ti, and the highest one's 96% O.", "The structure's symmetry forbids piezoelectricity."]}, "run_times": {"this_property": ["r²SCAN DFPT Γ-point phonons, permittivity and Born charges with their ground state (18 atoms, 40 k-points, further k-points of its own for the field's response): 46 s on 16 vCPUs (AMD EPYC).", "r²SCAN DFPT Γ-point phonons with their ground state (18 atoms, 144 k-points): 81 s on 16 vCPUs (AMD EPYC).", "Together these used 34 vCPU-minutes."]}}